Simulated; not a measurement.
{"formula": "SrMoO4", "space_group": "I4_1/a", "property": "relaxed structure and ground state", "method": {"name": "AM05", "program": "VASP 6.6.1", "in_general": "The crystal is relaxed with density functional theory in VASP, a plane-wave PAW code, using AM05, a GGA functional, with spin. DFT starts from a learned potential's guess (PET-MAD or PET-OMat) where that lies near the starting structure, and from the starting structure too where the guess goes far. A few collinear magnetic orders are tried wherever a moment survives, and the relaxation keeps the starting symmetry unless such an order lowers it. All this is at 0 K, for perfectly ordered crystals, without zero-point energy, spin–orbit coupling, a Hubbard U or long-range dispersion forces. VASP gives the energies, forces and stresses, and our own optimiser moves the atoms and the cell, with the stress corrected for the finite cutoff."}, "structure": {"origin_choice": 2, "cell": {"a": 5.411, "c": 12.016}, "sites": [["Sr", "4a", 0, 0.25, 0.125], ["Mo", "4b", 0, 0.25, 0.625], ["O", "16f", 0.1363, 0.0128, 0.7063]], "relaxed_in": "AM05", "starting_structure": "a measured one from the Crystallography Open Database", "before_relaxation": {"space_group": "I4_1/a", "origin_choice": 2, "cell": {"a": 5.395, "c": 12.026}, "sites": [["Sr", "4a", 0, 0.25, 0.125], ["Mo", "4b", 0, 0.25, 0.625], ["O", "16f", 0.1354, 0.0127, 0.7067]]}}, "values": {"volume_Å3_per_atom": 14.66, "density_g_per_cm3": 4.67, "band_gap_eV": 3.76, "least_direct_gap_eV": 3.76, "magnetic_order": "none"}, "measured": ["Measured at an unlisted temperature: a = 5.395 Å and c = 12.026 Å (Bernuy-Lopez et al., Chemistry of Materials, 2007; COD 4001303). The relaxed volume is 0.5% larger. In the measured cell, the relaxed fractional coordinates put every atom within 0.01 Å of its measured place."], "notes_on_the_results": {"notes": ["Relaxed SrMoO₄: space group I4_1/a, 12 atoms in the primitive cell, 14.66 Å³ per atom, 4.67 g/cm³", "Neighbours: Sr has 8 O (4 at 2.58 and 4 at 2.62 Å) [SrO₈ triangular dodecahedron]. Mo has 4 O at 1.77 Å [MoO₄ tetrahedron]. O has 1 Mo at 1.77 Å and 2 Sr at 2.58 and 2.62 Å. The shortest Sr–Mo distance is 3.83 Å.", "Elemental O couldn't be calculated in AM05, so there is no formation energy.", "Magnetism: no moments survive from a start with parallel spins.", "Band gap (AM05): 3.76 eV, direct, at Γ."]}, "run_times": {"this_calculation": ["VASP, AM05 single point, 2 runs (12 atoms): 25 s (32 k-points, spin-polarised, light settings) and 49 s (128 k-points) on 16 vCPUs (Intel Xeon).", "The learned potential PET-OMat, finite-difference Hessian to precondition DFT's relaxation (12 atoms): 9 s on 4 vCPUs (AMD EPYC).", "VASP, AM05 relaxation (12 atoms, 32 k-points, 3 steps): 79 s on 16 vCPUs (AMD EPYC).", "VASP, AM05 single point with band energies (12 atoms, 75 k-points, bands at 52 k-points): 84 s on 16 vCPUs (AMD EPYC).", "Together these used 64 vCPU-minutes."]}}